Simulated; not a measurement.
{"material": "amorphous Al₅₂Zr₂₁P₁₅Sr₁₂ oxide", "family": "silicate glasses and oxynitrides", "design": {"base": "Al", "second": "Sr", "second_percent": 12, "third": "P", "third_percent": 15, "fourth": "Zr", "fourth_percent": 21, "nitrogen": 0}, "nominal_atomic_percent": {"Al": 19.29, "O": 62.89, "P": 5.57, "Sr": 4.45, "Zr": 7.79}, "method": "One cell of this glass, which learned potentials quenched from the melt and DFT then relaxed. One cell's values scatter about the glass's. Springs kept the hot anions from pairing. So fast a quench leaves more disorder than a real glass has, and the composition may really crystallise or unmix. VASP then calculated the cells in r²SCAN+rVV10 at one k-point, without spin. A cell counts as relaxed if no force is over 0.15 eV/Å. A learned potential proposes how the ions follow a strain or a field, and directions in which it slides are pinned. That can leave one cell's modulus a fifth too high. The moduli are Voigt's averages, an upper bound. Neighbours are counted within 1.32 times the cation's usual distance to its three nearest anions, and their means are over the cations. The mean bond length averages each kind of bond's median. The formation energy is from the elements' crystals and molecules, whose runs had their own cutoff and k-meshes, with no correction. The electrons' responses are plain r²SCAN's. The spectrum is of independent electrons on a finer mesh, with the empty bands raised by HSE06's shift. Tauc's line is fitted where α is 30,000 to 200,000 per cm, and no gap is given where it ends well below the cells' lowest transitions. The index is at 633 nm, from ε∞ in a finite field, with that spectrum's dispersion.", "check_against_measurements": {"summary": "Against measurements on dense films and bulk glasses of oxides and oxynitrides, this method's mean error, and its root-mean-square error in a change, were: density 1% low and 5% (45 cases); Young's modulus 18% low and 21% (29 cases); index 1% high and 3% (34 cases); dielectric constant κ 3% low and 37% (76 cases); Tauc gap 13% low and 23% (31 cases, and 1 with no value). Over amorphous materials of all sorts, they were 1% high and 2% for 50 bond lengths, and 1% high and 13% for 53 coordination numbers. No formation energy or thermal conductivity was compared.", "properties": {"density": {"bar": "met", "least_change_taken_as_resolved": "12%"}, "Young's modulus": {"bar": "missed, with an error in a change of 21% (23% among films), against a bar of 11% and 64% for predicting no change", "least_change_taken_as_resolved": "26%"}, "refractive index": {"bar": "missed, with an error in a change of 4.1% among films, against a bar of 3.5% and 19% for predicting no change", "least_change_taken_as_resolved": "7%"}, "dielectric constant κ": {"bar": "missed, with an error in a change of 37% (45% among films), against a bar of 15% and 90% for predicting no change", "least_change_taken_as_resolved": "45%"}, "Tauc gap": {"bar": "missed, with an error in a change of 23%, against a bar of 9% and 39% for predicting no change", "least_change_taken_as_resolved": "26%"}, "mean bond length": {"bar": "missed, with an error in a change of 2.7% among films, against a bar of 2% and 22% for predicting no change", "least_change_taken_as_resolved": "4%"}, "mean coordination number": {"bar": "missed, with an error in a change of 13% (15% among films), against a bar of 10% and 69% for predicting no change", "least_change_taken_as_resolved": "17%"}}}, "atoms_in_the_cell": {"Al": 20, "O": 65, "P": 6, "Sr": 4, "Zr": 8}, "density_g_per_cm3": 3.522, "youngs_modulus_gpa": 89.31, "mean_coordination": 4.895, "mean_bond_length_angstrom": 1.958, "formation_energy_ev_per_atom": -3.2, "static_dielectric_constant": 10.015, "refractive_index": 1.718, "tauc_gap_ev": 5.712, "bulk_modulus_gpa": 77.213, "shear_modulus_gpa": 34.16, "electronic_dielectric_constant": 2.892, "hse06_gap_between_levels_at_gamma_ev": 5.439, "failures": [], "structure_from_the_learned_potential": {"cubic_cell_side_angstrom": 11.013, "positions_angstrom": {"Al": [[2.077, 7.896, 0.618], [5.395, 0.77, 10.356], [0.168, 10.731, 4.134], [6.065, 8.532, 10.118], [1.116, 4.431, 7.713], [3.054, 3.563, 5.853], [6.051, 1.546, 7.806], [3.416, 1.15, 3.615], [6.113, 2.055, 2.182], [2.414, 4.953, 1.847], [5.025, 5.924, 6.538], [3.815, 7.425, 8.958], [4.919, 3.675, 0.235], [3.47, 2.708, 8.907], [10.525, 0.745, 0.083], [7.718, 5.098, 6.959], [8.252, 7.042, 0.819], [5.727, 5.221, 9.441], [8.943, 7.367, 8.891], [1.015, 7.517, 8.62]], "O": [[1.619, 4.888, 3.387], [4.416, 10.681, 4.075], [2.985, 0.816, 1.934], [1.26, 4.462, 9.551], [6.751, 7.976, 0.678], [9.895, 10.27, 1.077], [0.103, 1.449, 3.574], [8.919, 6.393, 10.387], [2.746, 6.632, 1.536], [6.923, 0.162, 7.229], [1.358, 4.293, 5.861], [3.75, 6.68, 7.414], [7.253, 0.815, 2.214], [6.132, 5.165, 7.759], [9.255, 8.072, 1.922], [0.969, 6.178, 7.565], [4.039, 4.33, 1.545], [10.633, 3.464, 7.892], [9.848, 3.39, 5.519], [7.213, 3.306, 2.92], [1.259, 3.956, 0.946], [9.413, 1.816, 1.009], [4.477, 1.217, 8.713], [10.777, 10.337, 5.827], [9.816, 0.098, 9.564], [3.647, 0.063, 10.643], [4.937, 2.144, 3.467], [0.221, 9.294, 2.994], [6.302, 7.064, 6.031], [2.831, 9.396, 1.18], [2.568, 2.498, 10.397], [4.447, 3.992, 9.567], [2.287, 7.449, 9.901], [9.255, 10.854, 3.831], [6.242, 7.591, 3.602], [5.161, 6.806, 9.938], [6.341, 10.31, 10.484], [0.084, 2.401, 10.374], [8.218, 3.409, 7.458], [1.503, 0.487, 8.348], [7.496, 9.105, 5.085], [0.373, 8.214, 0.739], [2.655, 3.332, 7.56], [6.862, 1.536, 9.393], [2.594, 2.408, 4.589], [7.64, 1.567, 4.969], [7.842, 5.762, 1.924], [7.224, 4.606, 5.291], [2.072, 10.783, 4.371], [3.199, 8.5, 4.755], [1.217, 0.109, 0.315], [8.975, 9.805, 7.471], [4.523, 9.03, 9.082], [4.275, 4.769, 5.437], [10.489, 8.284, 8.863], [8.769, 6.226, 7.621], [6.454, 4.541, 10.885], [5.258, 2.511, 6.611], [5.347, 2.025, 0.607], [1.716, 8.986, 7.853], [3.598, 10.418, 6.373], [9.588, 1.35, 7.01], [8.411, 6.811, 4.619], [7.572, 8.522, 9.165], [9.904, 3.8, 3.053]], "P": [[7.112, 7.631, 4.851], [9.599, 2.875, 6.948], [2.64, 10.883, 0.792], [3.323, 9.974, 4.906], [1.275, 3.321, 10.566], [10.48, 9.001, 1.688]], "Sr": [[5.235, 6.452, 1.78], [7.286, 9.6, 2.493], [1.859, 6.644, 5.31], [8.857, 3.798, 10.454]], "Zr": [[10.965, 10.241, 7.879], [8.386, 4.962, 3.566], [0.619, 3.35, 4.19], [3.129, 10.443, 8.305], [6.194, 2.884, 4.935], [8.987, 1.713, 2.909], [8.526, 10.821, 5.775], [7.916, 10.618, 9.006]]}}, "structure_relaxed_by_dft": {"cubic_cell_side_angstrom": 11.03, "positions_angstrom": {"Al": [[2.105, 7.912, 0.624], [5.402, 0.761, 10.392], [0.147, 10.76, 4.134], [6.076, 8.537, 10.11], [1.145, 4.442, 7.742], [3.049, 3.599, 5.848], [6.055, 1.509, 7.842], [3.404, 1.166, 3.628], [6.102, 2.071, 2.211], [2.44, 4.964, 1.864], [5.06, 5.919, 6.544], [3.822, 7.427, 8.959], [4.933, 3.675, 0.229], [3.484, 2.703, 8.909], [10.55, 0.739, 0.092], [7.782, 5.101, 6.975], [8.274, 7.035, 0.775], [5.739, 5.225, 9.443], [8.961, 7.386, 8.866], [1.012, 7.541, 8.659]], "O": [[1.627, 4.914, 3.4], [4.388, 10.706, 4.086], [2.984, 0.824, 1.946], [1.274, 4.462, 9.581], [6.783, 7.982, 0.646], [9.908, 10.259, 1.046], [0.098, 1.47, 3.582], [8.923, 6.382, 10.346], [2.773, 6.641, 1.534], [6.917, 0.128, 7.26], [1.373, 4.342, 5.877], [3.771, 6.646, 7.428], [7.25, 0.836, 2.255], [6.193, 5.195, 7.77], [9.289, 8.055, 1.884], [0.973, 6.188, 7.622], [4.062, 4.332, 1.547], [10.732, 3.401, 7.901], [9.903, 3.35, 5.55], [7.195, 3.335, 2.933], [1.302, 3.949, 0.96], [9.427, 1.79, 1.038], [4.486, 1.208, 8.747], [10.774, 10.355, 5.827], [9.839, 0.114, 9.582], [3.657, 0.069, 10.682], [4.931, 2.151, 3.5], [0.196, 9.322, 2.985], [6.269, 7.093, 5.991], [2.838, 9.421, 1.191], [2.574, 2.493, 10.395], [4.467, 3.985, 9.567], [2.302, 7.482, 9.919], [9.265, 10.893, 3.832], [6.21, 7.66, 3.576], [5.175, 6.814, 9.939], [6.34, 10.309, 10.5], [0.089, 2.412, 10.436], [8.316, 3.451, 7.525], [1.5, 0.487, 8.37], [7.482, 9.135, 5.083], [0.402, 8.227, 0.74], [2.679, 3.345, 7.56], [6.882, 1.522, 9.422], [2.584, 2.425, 4.605], [7.644, 1.593, 5.004], [7.841, 5.773, 1.889], [7.28, 4.607, 5.321], [2.046, 10.81, 4.385], [3.176, 8.536, 4.806], [1.223, 0.113, 0.334], [8.987, 9.828, 7.487], [4.521, 9.039, 9.08], [4.36, 4.719, 5.448], [10.5, 8.313, 8.884], [8.815, 6.301, 7.54], [6.465, 4.541, 10.885], [5.316, 2.518, 6.669], [5.365, 2.028, 0.618], [1.711, 8.994, 7.857], [3.575, 10.48, 6.384], [9.582, 1.338, 7.051], [8.363, 6.851, 4.564], [7.585, 8.531, 9.154], [9.909, 3.833, 3.081]], "P": [[7.076, 7.674, 4.825], [9.658, 2.857, 6.982], [2.646, 10.906, 0.807], [3.298, 10.011, 4.924], [1.29, 3.322, 10.595], [10.501, 9.001, 1.671]], "Sr": [[5.268, 6.465, 1.76], [7.331, 9.621, 2.445], [1.79, 6.717, 5.363], [8.837, 3.737, 10.454]], "Zr": [[10.97, 10.268, 7.879], [8.372, 4.992, 3.548], [0.618, 3.372, 4.199], [3.125, 10.456, 8.317], [6.181, 2.916, 4.971], [8.991, 1.737, 2.941], [8.51, 10.838, 5.783], [7.934, 10.629, 9.033]]}}, "run_times": ["melt and quench on the learned potential PET-MAD-S 1.6 (with VASP's single points, to correct its pressure), 6 runs (99 to 103 atoms): 5,131 to 6,832 s each on 4 vCPUs (AMD EPYC, Intel Xeon).", "r²SCAN+rVV10 relaxation in VASP, 6 runs (99 to 103 atoms): 432 to 1,910 s each on 16 vCPUs (AMD EPYC).", "r²SCAN response to a field in VASP, 4 runs (99 to 103 atoms): 690 to 1,632 s each on 16 vCPUs (AMD EPYC, Intel Xeon).", "r²SCAN+rVV10 force constants in VASP, 4 runs (99 to 103 atoms): 387 to 603 s each on 16 vCPUs (AMD EPYC, Intel Xeon).", "r²SCAN+rVV10 elastic constants in VASP, 6 runs (99 to 103 atoms): 519 to 915 s each on 16 vCPUs (AMD EPYC, Intel Xeon).", "HSE06 levels in VASP, 4 runs (99 to 103 atoms): 173 to 269 s each on 16 vCPUs (AMD EPYC).", "r²SCAN optical spectrum in VASP, 4 runs (99 to 103 atoms): 541 to 881 s each on 16 vCPUs (AMD EPYC)."]}